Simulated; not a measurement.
{"film": "NiAl", "face": "NiAl(100)", "precursor": "NiCl2", "co_reactants": ["Al(CH3)2Cl", "H2"], "about": "A calculated cycle of thermal atomic layer deposition (ALD), in growth on one face of the film itself, so it says nothing of nucleation on another material. Its values are calculated, and use a measurement only where they say so. The precursor and the process may never have been tried, and volatility wasn't calculated. * marks an adsorbed species, (g) a gas and (s) a solid. Formulas show which atoms are joined, and no multiple bonds.", "caveat": "In rev-vdW-DF2's tests of this slab with Cl, CO and an adatom, a finer k-mesh than the energies' moved an energy of adsorption by up to 0.02 eV (1.4%), a wider cell (where the site was the same) by 0.007 eV (0.4%), and more held layers by 0.03 eV (1.9%), where the percentages are of those energies' mean size.", "series": ["Thermal ALD on NiAl(100) with Al(CH3)2Cl and then H2, in which the metal's precursor changes", "Thermal ALD on NiAl(100) from NiCl2, in which the co-reactant changes", "Thermal ALD from NiCl2 and Al(CH3)2Cl and then H2, in which the film or its face changes"], "conditions": "NiCl2 at 10 Pa for 2 s, then Al(CH3)2Cl at 100 Pa for 10 s, then H2 at 100 Pa for 10 s, each followed by 5 s in vacuum. Single NiCl2 units are in equilibrium with larger molecules, which are taken to land as such units with no barrier. Single Al(CH3)2Cl units are in equilibrium with larger molecules, which are taken to land as such units with no barrier.", "method": {"slab": "The slab was cut from the crystal at rev-vdW-DF2's lattice (a = 2.881 Å), and is 8.6 Å thick, with its lowest 57% of atoms held and Al outermost. In rev-vdW-DF2 its surface energy is 26% above that of the lowest face that was tried, (110), at chemical potentials midway between those of the film's equilibria with its two neighbouring solids.", "dft": "Plane-wave PAW DFT in our DFT code. Each adsorbed fragment and each step was calculated alone on a slab about 11 to 14 Å wide. Learned potentials proposed poses and paths, and rev-vdW-DF2 gave the structures and the adsorbates' harmonic vibrations. r²SCAN+rVV10, optB88-vdW and RPBE are single points on those. optB88-vdW is close kin to rev-vdW-DF2, so their agreement shows little. RPBE has no dispersion, and can leave a molecule unbound on those structures, which acts as a false barrier to its landing, so its kinetics means little for bulky precursors.", "network": "The steps were listed by rule: the loss of each ligand, the scissions of small fragments, chosen transfers of H and of ligands, and the ways to volatile products. A step outside that list may be faster. A metal complex or silane that any of our cycles doses is taken only in the pose in which it lands, even where a step makes it on the face. Some have a form that is lower by 0.2 to about 2 eV, so such a step can be far too slow. No step here joins C* to C2*, which can matter. The co-reactant by itself runs on all this cycle's steps, which depend on the precursor's ligands, so its own deposit, and whether growth counts as self-limited, can differ greatly between cycles on one face.", "rates": "Harmonic transition-state theory, on the adsorbates' own modes less a saddle's lowest, with those under 50 cm⁻¹ raised to that, and ideal gases with their full entropy. There's no tunnelling, and equivalent paths count once. Diffusion and a molecule's landing in its adsorbed state are assumed to have no barrier. An atom joins or leaves a solid, with no barrier, as a bare adatom. On a flat face a lone one usually lies well above the solid, so the last ligand may leave more easily at a real step or island. A metal atom can also do so with one of the face's O, as at a kink, and in a further run with one halogen. Either can give etching, which may or may not be real. Where DFT's layers of a compound film's own elements, or of Al or Zn, gather into islands, atoms also pass straight between those and the solids, which can speed etching as well as growth, though a step's values are a lone adatom's. Other atoms first have to leave theirs.", "simulation": "Our own mean-field rate equations, with 15 sites a nm² and nothing fitted to measurements, ran from the clean face for up to 100 cycles. Residues can go on building up for thousands, so even a growth that isn't marked as still changing may later fall, or stop. By-products never return, one with a metal, Si or B but no C or H leaves no faster than its vapour pressure in that functional allows (where it isn't also a reactant, and the calculated solids and 100 Pa of O2 can make it up; RPBE's is often many powers of ten above the others', and can give false etching), and the face keeps its structure. In a cycle, residues stay on top and block the face, and a solid that their chemical potentials favour is only noted. The precursor was also run by itself, on the steps that all its cycles on this face share, and once more with its metal's carbides, nitrides, oxides and phosphides free to grow and one atomic layer of the film within reach. Any carbon of its own can also become graphite, with no barrier, in a third such run, and in no other. In those three its own O, and its N except on a nitride, are crowded as its other fragments are. No other solid has a surface of its own, so the model can miss the growth of an oxide that ends a real window. The cycles ended sooner only where they repeated exactly, or were very slow to integrate. Any others are marked as still changing if their deposit varied by over 5% plus 0.005 atoms a nm² in the last 30, unless they swing. A swing's mean can depend on the time steps. The metal and each calculated compound of the film's two elements can grow, with no barrier to nucleation or to mixing, though a bare metal atom reaches a compound only through its pure solid, and one atomic layer of the earlier film can react in each cycle, or in the whole of a reactant's run by itself. Many windows rest on that depth. Bare foreign adatoms that are under 1e-20 a site name no solid, unless the face also holds islands of them, or bare carbon chains.", "crowding": "A fragment's binding weakens as in DFT's layers of it, or of one with the same two or more atoms other than H, and steeply beyond the densest, which a small cell can make too sharp for a large ligand. Any other, and NH3, is raised by the layer's spreading pressure times its van der Waals footprint, and if it's volatile by at most its binding. Any attraction in DFT's layers is left out, unless single atoms gather into islands. A gas with a calculated vapour pressure counts as volatile above 1e-4 Pa, a sharp switch that can itself start or stop the growth. Only this cycle's own layers lend their curves, so another cycle on this face may crowd the same fragment differently. A molecule that may lie on top of the layer takes almost no room, so one that evaporates slowly can pile up past a layer. A metal complex's saddle is raised as its reactants are, and any other by the mean of its two sides. There are no hydrogen bonds between unlike species, so NH3 and H2O are hindered too much. In 5678 of our rev-vdW-DF2 calculations of a fragment or a saddle in a layer of another, made after this rule was chosen, the mean rise was 0.52 eV, and 0.80 eV by this rule, whose mean error was 0.50 eV (77% of the rises' mean size). 40% of those layers were of O, CO, Cl or F, and 75% on pure metals. A full layer can jam, since a step's products need their whole size in it, which can give a false lack of growth. Growth can be very sensitive to those sizes: making one residue 7% smaller cut one cycle's a hundredfold, and giving fragments that differ only in H their own sizes, in place of one, moved some onsets by over 200 K, in several functionals alike. The model also assumes that H crowds only H, that bare metal atoms crowd only each other, that a co-reactant's own O, N, halogen, Si, B, Al or Zn species crowd only each other (but for O beside a halide or oxide precursor), and that all the rest crowd each other. In DFT's layers those groups do crowd each other. The assumption stands in for a real layer's defects and for reactions on top of it, so the groups' amounts can add up to more than a real face holds. One further run has a single group."}, "checks_against_measurements": ["This model missed our pass mark against published processes (70% of each outcome right, and temperatures within 50 K, better than guessing their median and 75% in order). So did an earlier version, whose cases guided its changes. It ran at its own doses, on flat faces, and is fitted to no case, but wasn't built blind to any. Growth counted, self-limited or not, at any temperature that the paper tried, unless one foreign solid stayed favoured. The figures are rev-vdW-DF2's. Its new cases are too few for a pass. Of 6 processes that grew the metal, it grew it in 3, but all of those are just old cases with one more dose. In 6 that grew an oxide or a nitride, it grew no metal, but nothing else either. For 7 precursors, its temperatures of decomposition were a mean 219 K from the published ones (42% of the absolute temperature; +162 K with its sign), or 120 K (23%; +40 K) if their carbon can become graphite, against 85 K for guessing their median. Many of the published ones are only upper bounds, and one is disputed. On the old cases, which are no test of the changes, it grew the metal in 19 of the 24 that did (RPBE in 4, and rev-vdW-DF2 in 2 if every adsorbate crowds every other), and wrongly in 3 of the 11 that didn't. It was off by 78 K (16%; +58 K) in 18 lowest reported temperatures of growth, against 47 K for guessing, and by 267 K (50%; +255 K) in 8 of decomposition, or 126 K (24%; +37 K) with graphite, against 86 K. Temperatures outside 50 to 650 °C count as those ends, and without graphite 9 of the 15 precursors didn't decompose below 650 °C. Most of the processes that grew the metal burn the ligands of Ru, Rh or Ir, and none confirms the model's growth from a chloride, or of a silicide or an aluminide.", "The model also missed our pass mark on published processes for Co, Cu, Ni, Pt, W and four nitrides, with no silicide or aluminide among them. They were listed beforehand, but the model was then changed after runs on closely related cycles, and a few weren't calculated. In rev-vdW-DF2 it grew the metal in 13 of 15 that did (7 if every adsorbate crowds every other, and 4 in RPBE), though two of those were only a Cu precursor's own decomposition. The count stayed at 13 until more of nitrogen's steps were added, which made it 14, but that came after these results had been seen, so the gain is no test. It grew the metal in just 2 of 12 more that had been set aside as poorer tests. It grew a conducting nitride in 2 of 10 that did, and only from 450 °C. Of 28 that gave an oxide, another nitride or nothing, it wrongly grew the conductor in 11 (4 with that crowding), and nothing in 14. With O₂ or O₃ as the only co-reactant, all 12 processes of Co, Cu, Ni and W really gave oxides, but it gave the metal in 7. It was off by a mean 122 K (23% of the absolute temperature; +89 K with its sign) in 11 lowest reported temperatures of growth, most of all on the nitrides, against 79 K for guessing their median. In 11 temperatures of decomposition, many only bounds and none on Cu or Ni, it was off by 264 K (51%; +264 K), or 135 K (26%; +84 K) with graphite, against 66 K. Those figures count as 650 °C the 2 that didn't grow below that, and the 7 that didn't decompose (1 with graphite).", "Against the tabulated enthalpies of 26 whole reactions of 12 precursors (halides, carbonyls and RuO₄), for each molecule of precursor, the mean absolute error was 1.57 eV (47% of the mean size) in rev-vdW-DF2, 1.59 (47%) in r²SCAN+rVV10, 1.94 (57%) in optB88-vdW and 1.76 (52%) in RPBE. Every one was too far uphill in every method, so the methods' spread doesn't show this error. VASP repeated three of them in all but RPBE, and was a further 0.05 to 0.36 eV uphill (2% to 13% of the error). In rev-vdW-DF2, 93 differences between them of over 0.3 eV (5.1 on average) were 15% off, and 95% had the right sign. So rev-vdW-DF2 missed our pass mark (0.5 eV and 15%). For 3 that burn two precursors' ligands, the mean absolute error was 5.53 eV (8.9% of the mean size) in rev-vdW-DF2, 4.46 (7.1%) in r²SCAN+rVV10, 5.67 (9.1%) in optB88-vdW and 4.88 (7.8%) in RPBE. So rev-vdW-DF2 missed our pass mark (the same).", "Against 15 barriers of small molecules on Ru, Rh, Ir and NiAl, derived from measurements (three are those of functionals that match molecular beams, one of them RPBE), the mean absolute error was 0.41 eV (46% of the mean size) in rev-vdW-DF2, 0.50 (55%) in r²SCAN+rVV10, 0.35 (39%) in optB88-vdW and 0.16 (18%) in RPBE. On average rev-vdW-DF2 put the 7 from the gas 0.56 eV (77%) too low, the 5 splittings on the surface 0.29 eV (31%) too low and the 3 recombinations 0.28 eV (22%) too high. In rev-vdW-DF2, 29 differences between them of over 0.2 eV (0.87 on average) were 58% off, and 86% had the right sign. So rev-vdW-DF2 missed our pass mark (0.2 eV and 25%, with differences under 50% off and 85% right in sign). RPBE met it. Trends between faces are barely tested. No measured case had a halogen, a precursor or a large ligand, or was on Mo or a silicide.", "Against 9 binding energies of H, O and small molecules on Ru, Rh and Ir, derived from measurements, the mean absolute error was 0.33 eV (29% of the mean size) in rev-vdW-DF2, 0.49 (43%) in r²SCAN+rVV10, 0.33 (29%) in optB88-vdW and 0.29 (25%) in RPBE. In rev-vdW-DF2, all of them were too strong. RPBE's error is mostly that of NH₃ and two alkanes, which it binds too weakly or not at all. In rev-vdW-DF2, 7 differences between them of over 0.2 eV (0.61 on average) were 25% off, and 100% had the right sign. So rev-vdW-DF2 missed our pass mark (0.2 eV and 25%, with differences under 50% off and 85% right in sign). Trends between faces are barely tested. No measured case had a halogen, a precursor or a large ligand, or was on Mo or a compound."], "this_network": {"fragments": 45, "steps": {"with a saddle": 61, "with no saddle on their lowest proposed path": 2, "with an estimated top": 6, "dropped, since a fragment of theirs falls apart by itself": 2, "left out for want of a value": 1}, "layers": 11, "left_out": ["AlCl* + H* → Al* + HCl*"]}, "how_steps_are_given": "Each functional's list is the reaction energy and the barrier (electronic, in eV), and log10 of the rate constant per second at 200, 300 and 400 °C. All are for the bare face, and count from reactants that lie apart, so crowding changes them. A rate is the constant times each reactant's coverage, and a landing's is for one site at its dose's pressure. The bonds and the prefactor are rev-vdW-DF2's, and the prefactor goes with the electronic barrier at 300 °C. The lists of fastest steps rank only scissions, chosen transfers and desorption, and not additions or most other reverse steps, which may be faster.", "cycle": {"simulation": "rev-vdW-DF2's at 300 °C", "outcome": "self-limited growth; a dose converts or removes nearly all of the main solid within reach, so the amounts may depend on that assumed depth", "its last cycle's balance for each Ni atom, to two figures, without traces but with side reactions, which an endless supply of gas can make huge": "70 [Al(CH3)2Cl]2(g) + 7200 Al(CH3)2Cl(g) + 0.075 [NiCl2]2(g) + 0.85 NiCl2(g) → 0.99 NiAl(s) + 3700 Al(CH3)3(g) + 3700 Al(CH3)Cl2(g) + 0.35 AlCl3(g) + 0.4 C2H4(g) + 0.36 H2(g) + 4.1 CH3(g) + 0.084 CH4(g)", "route": "One closed route along that cycle's net flows, for one unit of NiAl. Others run beside it, so its net reaction needn't be the balance. On balance this route takes up no H2.", "net": {"reaction": "2 [Al(CH3)2Cl]2(g) + NiCl2(g) → NiAl(s) + 3 Al(CH3)Cl2(g) + 5 CH3(g)", "electronic energy, and free energy at 200, 300 and 400 °C with each gas at 1 bar, in eV": {"rev-vdW-DF2": [6.94, 2.87, 2.14, 1.42], "r²SCAN+rVV10": [6.65, 2.57, 1.85, 1.12], "optB88-vdW": [7.08, 3.0, 2.28, 1.55], "RPBE": [6.23, 2.15, 1.43, 0.7]}, "agreement": "The functionals agree on the sign at 300 °C, where they differ by up to 0.85 eV, or 44% of its mean size.", "by_other_methods": {"about": "Enthalpy at 298 K, partly from measurement. The gases and the solid's free atoms are in each method, in Gaussians, with rev-vdW-DF2's vibrations. The atoms condense by their elements' measured enthalpies of sublimation (CRC Handbook, 2000), and a compound forms from its elements in rev-vdW-DF2. It has no spin–orbit coupling, whose lowering of a heavy atom would put deposition further downhill. No rate or simulation uses it. Against the tabulated enthalpies of 12 reductions of gaseous halides and oxides by H₂, the mean absolute error was 0.46 eV (20% of the mean size) in ωB97M-V, 0.55 (23%) in ωB97M(2) and 0.35 (15%) in CCSD(T). So ωB97M-V missed our pass mark (0.5 eV and 15%). On the 26 reactions by which the slabs' methods were checked, the mean absolute error was 0.72 eV (21% of the mean size) in ωB97M-V, 0.85 (25%) in ωB97M(2) and 0.32 (9.4%) in CCSD(T). On the 3 that burn ligands, the mean absolute error was 1.68 eV (2.7% of the mean size) in ωB97M-V, 1.68 (2.7%) in ωB97M(2) and 0.32 (2.1%) in CCSD(T) (on the 1 that gave a value). No scored case had Rh or Ir. The double hybrid ωB97M(2) can break down on Ni and Co complexes: it gives 4.0 eV for Ni(CO)4 → Ni + 4 CO, over twice CCSD(T)'s 1.9. No scored case had Co.", "enthalpy_at_25_°C_eV": {"CCSD(T)": 6.67, "ωB97M-V": 7.04, "ωB97M(2)": 7.17}}}, "doses": [{"dose": "NiCl2", "sum": "NiCl2(g) → Ni* + 2 Cl*", "steps": [{"step": "NiCl2(g) → NiCl2*", "rev-vdW-DF2": [-5.54, 0.0, 3.4], "r²SCAN+rVV10": [0.0], "optB88-vdW": [-5.55, 0.0, 3.5], "RPBE": [-4.45, 0.0, 3.9]}, {"step": "NiCl2* → NiCl* + Cl*", "rev-vdW-DF2": [-0.15, 0.16, 10.9, 11.2, 11.5], "r²SCAN+rVV10": [-0.08, 0.22, 10.3, 10.8, 11.0], "optB88-vdW": [-0.17, 0.16, 11.0, 11.3, 11.5], "RPBE": [-0.2, 0.15, 11.1, 11.3, 11.5], "bonds_at_the_saddle": "Ni–Cl 2.92 Å", "log10_prefactor": 12.7}, {"step": "NiCl* → Ni* + Cl*", "rev-vdW-DF2": [-0.03, 0.32, 9.2, 9.8, 10.2], "r²SCAN+rVV10": [0.07, 0.41, 8.3, 9.0, 9.5], "optB88-vdW": [-0.06, 0.31, 9.3, 9.9, 10.3], "RPBE": [-0.04, 0.34, 9.0, 9.6, 10.1], "bonds_at_the_saddle": "Ni–Cl 2.93 Å", "log10_prefactor": 12.6}]}, {"dose": "Al(CH3)2Cl", "sum": "2 [Al(CH3)2Cl]2(g) + Ni* + 2 Cl* → NiAl(s) + 3 Al(CH3)Cl2(g) + 5 CH3(g)", "steps": [{"step": "[Al(CH3)2Cl]2(g) → 2 Al(CH3)2Cl*", "times": "2", "rev-vdW-DF2": [-2.66, 0.0, 4.4, 2.6, 1.0], "r²SCAN+rVV10": [-2.87, 0.0, 4.7, 2.2], "optB88-vdW": [-2.68, 0.0, 4.5, 3.0, 1.4], "RPBE": [-1.21, 0.0, 1.1, -0.5, -1.6]}, {"step": "Al(CH3)2Cl* → Al(CH3)Cl* + CH3*", "times": "4", "rev-vdW-DF2": [-0.46, 0.0, 12.4, 12.3, 12.3], "r²SCAN+rVV10": [-0.4, 0.02, 12.2, 12.2, 12.2], "optB88-vdW": [-0.49, 0.0, 12.4, 12.4, 12.4], "RPBE": [-0.6, 0.0, 12.4, 12.3, 12.4], "bonds_at_the_saddle": "Al–C 2.42 Å", "log10_prefactor": 12.3}, {"step": "Al(CH3)Cl* → AlCl* + CH3*", "rev-vdW-DF2": [-0.46, 0.45, 7.7, 8.5, 9.1], "r²SCAN+rVV10": [-0.5, 0.46, 7.6, 8.5, 9.0], "optB88-vdW": [-0.48, 0.47, 7.6, 8.4, 9.0], "RPBE": [-0.6, 0.45, 7.8, 8.6, 9.1], "bonds_at_the_saddle": "Al–C 3.27 Å", "log10_prefactor": 12.5}, {"step": "AlCl* → Al* + Cl*", "rev-vdW-DF2": [-0.31, 0.47, 7.3, 8.2, 8.8], "r²SCAN+rVV10": [-0.38, 0.57, 6.3, 7.3, 8.1], "optB88-vdW": [-0.29, 0.5, 7.0, 7.9, 8.6], "RPBE": [-0.03, 0.78, 4.0, 5.5, 6.5], "bonds_at_the_saddle": "Al–Cl 3.07 Å", "log10_prefactor": 12.3}, {"step": "Al(CH3)Cl* + Cl* → Al(CH3)Cl2*", "times": "3", "rev-vdW-DF2": [-0.03, 0.22, 10.4, 10.9, 11.1], "r²SCAN+rVV10": [-0.05, 0.26, 10.0, 10.5, 10.8], "optB88-vdW": [-0.05, 0.18, 10.8, 11.1, 11.4], "RPBE": [0.02, 0.24, 10.2, 10.6, 10.9], "bonds_at_the_saddle": "Al–Cl 3.27 Å", "log10_prefactor": 12.8}, {"step": "Al(CH3)Cl2* → Al(CH3)Cl2(g)", "times": "3", "rev-vdW-DF2": [2.57, 2.57, -9.4, -4.8, -1.6], "r²SCAN+rVV10": [2.75, 2.75, -11.3, -6.4, -3.0], "optB88-vdW": [2.64, 2.64, -10.1, -5.4, -2.1], "RPBE": [1.71, 1.71, -0.3, 2.7, 4.8], "log10_prefactor": 17.8}, {"step": "CH3* → CH3(g)", "times": "5", "rev-vdW-DF2": [2.71, 2.71, -12.1, -7.3, -4.0], "r²SCAN+rVV10": [2.61, 2.61, -11.1, -6.5, -3.3], "optB88-vdW": [2.72, 2.72, -12.2, -7.4, -4.1], "RPBE": [2.31, 2.31, -7.9, -3.9, -1.0], "log10_prefactor": 16.5}, {"step": "Ni* → Ni(s)", "reaction_energy_eV": {"rev-vdW-DF2": 0.21, "r²SCAN+rVV10": -0.05, "optB88-vdW": 0.28, "RPBE": 0.38}}, {"step": "3/4 Ni(s) + Al* → 1/4 Ni3Al4(s)", "times": "4/3", "reaction_energy_eV": {"rev-vdW-DF2": -0.59, "r²SCAN+rVV10": -0.63, "optB88-vdW": -0.53, "RPBE": -0.58}}, {"step": "Ni3Al4(s) → 3 NiAl(s) + Al*", "times": "1/3", "reaction_energy_eV": {"rev-vdW-DF2": -0.03, "r²SCAN+rVV10": 0.0, "optB88-vdW": -0.02, "RPBE": -0.04}}]}]}, "competing_reactions": {"fastest_steps_of_each_reactant_and_ligand": {"NiCl2*": [{"step": "NiCl2* → NiCl* + Cl*", "values": "as above"}, {"step": "Al(CH3)2Cl* + NiCl2* → Al(CH3)2Cl2* + NiCl*", "note": "Its top isn't a converged saddle, but is held where a learned potential's was. In DFT further bonds parted beyond its top.", "rev-vdW-DF2": [0.36, 0.36, 9.7, 10.2, 10.6], "r²SCAN+rVV10": [0.48, 0.48, 8.6, 9.6, 10.3], "optB88-vdW": [0.28, 0.29, 9.7, 10.3, 10.7], "RPBE": [0.11, 0.44, 8.1, 8.9, 9.5], "log10_prefactor": 13.4}, {"step": "Al(CH3)2* + NiCl2* → Al(CH3)2Cl* + NiCl*", "note": "In DFT further bonds parted beyond its top.", "rev-vdW-DF2": [0.03, 0.43, 7.9, 8.7, 9.3], "r²SCAN+rVV10": [0.15, 0.53, 6.8, 7.8, 8.5], "optB88-vdW": [-0.03, 0.4, 8.2, 9.0, 9.5], "RPBE": [0.06, 0.55, 6.6, 7.7, 8.4], "bonds_at_the_saddle": "Ni–Cl 3.26 Å, Al–Cl 4.01 Å", "log10_prefactor": 12.5}, {"step": "NiCl2* → NiCl2(g)", "rev-vdW-DF2": [5.54, 5.54, -41.1, -30.9, -23.8], "r²SCAN+rVV10": [-39.3, -29.5, -22.6], "optB88-vdW": [5.55, 5.55, -41.2, -31.0, -23.9], "RPBE": [4.45, 4.45, -29.5, -21.4, -15.7], "log10_prefactor": 17.7}], "Al(CH3)2Cl*": [{"step": "Al(CH3)2Cl* → Al(CH3)Cl* + CH3*", "values": "as above"}, {"step": "Al(CH3)2Cl* → Al(CH3)2* + Cl*", "rev-vdW-DF2": [-0.19, 0.16, 11.1, 11.4, 11.6], "r²SCAN+rVV10": [-0.22, 0.19, 10.8, 11.1, 11.4], "optB88-vdW": [-0.14, 0.17, 11.1, 11.4, 11.6], "RPBE": [-0.27, 0.14, 11.4, 11.6, 11.8], "bonds_at_the_saddle": "Al–Cl 3.12 Å", "log10_prefactor": 12.8}, {"step": "Al(CH3)2Cl* + NiCl2* → Al(CH3)2Cl2* + NiCl*", "values": "as above"}, {"step": "Al(CH3)2Cl* → Al(CH3)2Cl(g)", "rev-vdW-DF2": [1.97, 1.97, -2.6, 0.9, 3.4], "r²SCAN+rVV10": [2.16, 2.16, -4.6, -0.7, 2.0], "optB88-vdW": [2.01, 2.01, -3.0, 0.6, 3.1], "RPBE": [1.07, 1.07, 7.0, 8.8, 10.1], "log10_prefactor": 18.2}], "H2*": [{"step": "H2* → H2(g)", "rev-vdW-DF2": [0.04, 0.04, 11.3, 11.2, 11.1], "r²SCAN+rVV10": [0.03, 0.03, 11.4, 11.3, 11.2], "optB88-vdW": [0.05, 0.05, 11.2, 11.1, 11.0], "RPBE": [0.0, 0.0, 11.7, 11.5, 11.4], "log10_prefactor": 11.5}, {"step": "H2* → 2 H*", "rev-vdW-DF2": [-1.0, 0.2, 8.2, 8.5, 8.6], "r²SCAN+rVV10": [-1.13, 0.22, 7.9, 8.3, 8.5], "optB88-vdW": [-1.07, 0.22, 8.0, 8.3, 8.5], "RPBE": [-0.84, 0.32, 6.9, 7.4, 7.7], "bonds_at_the_saddle": "H–H 0.83 Å", "log10_prefactor": 10.2}, {"step": "H2* + Cl* → Cl* + 2 H*", "note": "Its top isn't a converged saddle, but is held where a learned potential's was. No minimum was found for HCl*, whose pieces stand for it.", "rev-vdW-DF2": [-1.0, 1.53, -5.9, -3.1, -1.2], "r²SCAN+rVV10": [-1.13, 1.59, -6.5, -3.7, -1.7], "optB88-vdW": [-1.07, 1.57, -6.3, -3.5, -1.5], "RPBE": [-0.84, 1.5, -5.5, -2.9, -1.0], "log10_prefactor": 10.3}], "CH3*": [{"step": "CH3* → CH2* + H*", "rev-vdW-DF2": [-0.2, 1.3, -0.3, 1.8, 3.4], "r²SCAN+rVV10": [-0.18, 1.35, -0.9, 1.4, 2.9], "optB88-vdW": [-0.26, 1.34, -0.7, 1.5, 3.0], "RPBE": [-0.08, 1.41, -1.5, 0.8, 2.5], "bonds_at_the_saddle": "C–H 1.59 Å", "log10_prefactor": 13.2}, {"step": "CH3* → CH3(g)", "values": "as above"}]}, "the_precursor_alone": {"about": "One dose and purge of the precursor on the clean face at 400 °C, in rev-vdW-DF2's simulation.", "gases_given_off_less_taken_up_per_nm2": {"NiCl2(g)": -22, "Cl2(g)": 7.1, "AlCl3(g)": 4.1, "[NiCl2]2(g)": -0.071}, "left_on_each_nm2": {"Ni*": 12, "Cl*": 6.5, "AlCl3*": 3.1, "NiCl2*": 0.98}, "doubt": "For its gases to leave at 400 °C, the model's crowding has to weaken their binding: Cl2's by at least 3.6 eV. On a real face they may stay, or react in another way.", "one_of_its_routes": "NiCl2(g) → Ni(s) + Cl2(g)", "steps": [{"step": "NiCl2(g) → NiCl2*", "values": "as above"}, {"step": "NiCl2* → NiCl* + Cl*", "values": "as above"}, {"step": "NiCl* → Ni* + Cl*", "values": "as above"}, {"step": "2 Cl* → Cl2(g)", "note": "No minimum was found for Cl2*, whose pieces stand for it.", "rev-vdW-DF2": [5.8, 5.8, -45.7, -35.1, -27.7], "r²SCAN+rVV10": [6.28, 6.28, -50.9, -39.3, -31.3], "optB88-vdW": [5.9, 5.9, -46.8, -36.0, -28.4], "RPBE": [5.17, 5.17, -39.0, -29.6, -23.0], "log10_prefactor": 15.9}, {"step": "Ni* → Ni(s)", "values": "as above"}]}, "by_thermodynamics": {"about": "Each reactant's most favourable overall reaction by itself or with the film, whatever its rate, among the calculated solids and this network's gases, by rev-vdW-DF2's free energy at 300 °C.", "NiCl2": {"reaction": "19/6 NiAl(s) + NiCl2(g) → 5/6 Ni5Al3(s) + 2/3 AlCl3(s)", "electronic energy, and free energy at 200, 300 and 400 °C with each gas at 1 bar, in eV": {"rev-vdW-DF2": [-3.9, -2.82, -2.61, -2.4], "r²SCAN+rVV10": [-3.54, -2.46, -2.25, -2.04], "optB88-vdW": [-4.05, -2.97, -2.76, -2.55], "RPBE": [-2.56, -1.48, -1.27, -1.06]}, "agreement": "The functionals agree on the sign at 300 °C, where they differ by up to 1.49 eV, or 67% of its mean size."}, "Al(CH3)2Cl": {"reaction": "4/3 NiAl(s) + Al(CH3)2Cl(g) → 2/3 Ni2Al3(s) + 1/3 AlCl3(s) + 1/2 C(s) + 3/2 CH4(g)", "electronic energy, and free energy at 200, 300 and 400 °C with each gas at 1 bar, in eV": {"rev-vdW-DF2": [-1.4, -1.21, -1.17, -1.13], "r²SCAN+rVV10": [-1.47, -1.28, -1.24, -1.2], "optB88-vdW": [-1.41, -1.22, -1.18, -1.15], "RPBE": [-0.9, -0.7, -0.67, -0.63]}, "agreement": "The functionals agree on the sign at 300 °C, where they differ by up to 0.57 eV, or 54% of its mean size."}, "H2": "none"}, "decomposition_in_the_gas": {"method": "Single points in Gaussian bases in our DFT code, on PBE0-D3(BJ) structures, for the single steps that a search with the learned potential OrbMol-v2 found likeliest. Saddles have transition-state theory's rates, and bonds that break without one a ceiling, from rejoining at every collision. The rates are for 10 Pa of the vapour in 100 Pa of N2, and are forward ones alone, so less is lost where the products rejoin. Surfaces, chains and routes of several steps aren't counted, and can be far faster. Against 5 measured rates of silanes' and aluminium alkyls' eliminations at high pressure, the rates were off by a mean factor of 18.1 in ωB97M-V, 19.8 in PBE0-D3(BJ) and 86.0 in r²SCAN-D4. As free-energy barriers, in ωB97M-V, 8 differences between them of over 0.2 eV (0.68 on average) were 29% off, and 100% had the right sign. So ωB97M-V missed our pass mark (tenfold, with differences under 50% off and 85% right in sign). No transition metal's rate was checked, nor the slowing at low pressure. These rates aren't in the simulation.", "NiCl2": {"fastest_at_400_°C": "NiCl2 → NiCl + Cl", "doubts": ["These are the rates of the route through single NiCl2 alone, and neither the vapour's rate nor a ceiling on it: at 300 °C it's mostly oligomers, which may decompose far faster by themselves."], "log10 of the calculated channels' forward rate per second at 200, 300 and 400 °C": {"ωB97M-V": [-29.8, -21.9, -16.8], "PBE0-D3(BJ)": [-31.4, -23.2, -17.9], "r²SCAN-D4": [-35.1, -26.2, -20.6], "ωB97M(2)": [-28.6, -20.9, -16.0], "CCSD(T)": [-32.5, -24.1, -18.7]}, "notes_on_the_results": {"doubts": ["The splitting of Ni2Cl4 isn't counted as decomposition. In ωB97M-V, under 0.1% of the formula units in 10 Pa are single NiCl2 at 100 °C, and 96.7% at 400 °C. The total lacks their reactions with each other, and the oligomers' own channels."]}}, "Al(CH3)2Cl": {"fastest_at_400_°C": "Al(CH3)2Cl → Al(CH3)Cl + CH3", "doubts": ["Some of these results are doubtful; see the notes after them."], "log10 of a ceiling on the calculated channels' forward rate per second at 200, 300 and 400 °C": {"ωB97M-V": [-21.8, -14.8, -9.9], "PBE0-D3(BJ)": [-19.4, -12.7, -8.2], "r²SCAN-D4": [-18.0, -11.5, -7.2], "ωB97M(2)": [-21.3, -14.4, -9.6], "CCSD(T)": [-20.6, -13.8, -9.1]}, "notes_on_the_results": {"doubts": ["The splitting of Al2(CH3)4Cl2 isn't counted as decomposition. In ωB97M-V, 0.942% of the formula units in 10 Pa are single Al(CH3)2Cl at 100 °C, and 100% at 400 °C. The total lacks their reactions with each other, and the oligomers' own channels."]}}, "H2": {"fastest_at_400_°C": "H2 → 2 H", "log10 of a ceiling on the calculated channels' forward rate per second at 200, 300 and 400 °C": {"ωB97M-V": [-39.8, -31.6, -25.8], "PBE0-D3(BJ)": [-38.0, -30.1, -24.5], "r²SCAN-D4": [-39.4, -31.3, -25.6], "ωB97M(2)": [-39.8, -31.6, -25.8], "CCSD(T)": [-40.2, -31.9, -26.1]}}}}, "simulated_growth": {"about": "Simulated every 25 °C. Growth is the metal's atoms a nm² in the last cycle, and counts from 0.15. It's unlimited, as in chemical vapour deposition, if it's over 30 or if a dose of the precursor by itself still deposits over a quarter as much after 200 to 1,900 s of it, on the shared steps, which lack any traps or routes that this cycle's add. That deposit may then still be changing, by tenfold or more. What one reactant deposits otherwise is named at about that share, and etching is a net loss of the metal. Such rates assume an endless supply of gas. Self-limited growth needn't be saturated, since the cycle may clear the residues that stop a reactant by itself. A window is where growth is self-limited, the metal's share of the deposit is within 9 at.% of the film's, the precursor doesn't go on depositing with its residues, and no foreign solid is named. One is named only if it's favoured at the end of every dose (in unlimited growth, of the precursor's), among the elements and the incomplete set of compounds, nearly all binary, that were calculated. The face also has to hold over one atom a nm² of each of its foreign elements, even if only in whole ligands, so a solid may be favoured within a window too. Of several, the one that gains most for each of its atoms is named, though another may be more stable. Where the cycles swing, and no solid passes that test in all of them, one that passes it in over half of them is named. All four functionals put every checked deposition from a halide, a carbonyl or RuO4 too far uphill, by about half of its enthalpy's mean size, so a lack of growth, or etching, may be false even where they agree.", "doubt": "For this halide the functionals may err downhill. rev-vdW-DF2's enthalpy of NiCl2(g) → Ni(s) + Cl2(g) at 25 °C is 0.29 eV, 63% under CCSD(T)'s 0.78 (which uses the metal's measured sublimation), and optB88-vdW's is near it. So their growth, above all by the precursor alone, may be false or begin too cold. Any metal from the precursor by itself grows at this compound face's rates, though it would soon cover the face, so such growth may be false. In rev-vdW-DF2 NiCl2's dose is over 10,000 times its vapour pressure at 50 to 275 °C, so it would probably just condense there. The model doesn't let it, so any growth there may be false. In rev-vdW-DF2 at 275 to 400 °C a dose converts or removes nearly all of the main solid in the one layer within reach, so with a deeper reach it might go on. Near or below the simulated amounts of C*, DFT's layers rebuild the face or react, so their saturation is unsure, and a real face may go on reacting.", "rev-vdW-DF2": {"outcomes": {"50 to 250 °C": "self-limited growth, off the film's composition, with solid C favoured", "275 °C": "self-limited growth, off the film's composition; a dose converts or removes nearly all of the main solid within reach, so the amounts may depend on that assumed depth", "300 °C": "self-limited growth; a dose converts or removes nearly all of the main solid within reach, so the amounts may depend on that assumed depth", "325 to 350 °C": "self-limited growth, with solid C favoured; a dose converts or removes nearly all of the main solid within reach, so the amounts may depend on that assumed depth", "375 °C": "self-limited growth, off the film's composition, with solid C favoured; a dose converts or removes nearly all of the main solid within reach, so the amounts may depend on that assumed depth", "400 to 650 °C": "unlimited growth, off the film's composition, with solid C favoured; a dose converts or removes nearly all of the main solid within reach, so the amounts may depend on that assumed depth"}, "°C": [100, 150, 200, 250, 300, 350, 400], "Ni in a cycle": [4.7, 5.0, 4.6, 4.5, 13, 15, 19], "Al in a cycle": [0, 0.18, 0.37, 1.6, 13, 16, 30], "Ni from the precursor alone": [-0.015, 0, 0.073, 0.23, 0.45, 1.9, 7.8], "where_the_layer_swings_from_cycle_to_cycle_so_that_the_last_ones'_mean_is_given": "50 °C"}, "r²SCAN+rVV10": {"outcomes": {"50 °C": "no growth of NiAl", "75 °C": "self-limited growth, off the film's composition", "100 to 200 °C": "self-limited growth, off the film's composition, with solid C favoured", "225 °C": "self-limited growth, off the film's composition, with solid C favoured; a dose converts or removes nearly all of the main solid within reach, so the amounts may depend on that assumed depth", "250 °C": "self-limited growth, with solid C favoured; a dose converts or removes nearly all of the main solid within reach, so the amounts may depend on that assumed depth", "275 to 300 °C": "self-limited growth; a dose converts or removes nearly all of the main solid within reach, so the amounts may depend on that assumed depth", "325 °C": "self-limited growth, off the film's composition; a dose converts or removes nearly all of the main solid within reach, so the amounts may depend on that assumed depth", "350 to 650 °C": "unlimited growth, off the film's composition, with solid C favoured; a dose converts or removes nearly all of the main solid within reach, so the amounts may depend on that assumed depth; the co-reactant by itself, from the clean face, goes on depositing its own metal"}, "°C": [100, 150, 200, 250, 300, 350, 400], "Ni in a cycle": [4.2, 1.7, 3.5, 13, 21, 32, 36], "Al in a cycle": [0, 0.025, 0.97, 13, 26, 54, 130], "Ni from the precursor alone": [0.02, -0.016, 0.026, 0, 0, 0, 0], "atoms from Al(CH3)2Cl alone, in one dose after a long exposure of the clean face": [0, 0, 0.011, 0.029, 0.96, 8.8, 69], "still_changing_in_the_last_cycle": "50 and 100 °C", "at_50_°C_where_the_cycles_give_no_growth": {"left_on_each_nm2": {"H*": 7.3, "NiCl2*": 5.5, "Ni*": 5.2, "AlCl3*": 1.9}, "most_limiting_step": "None was found within a few cycles, but making NiCl* → Ni* + Cl* ten times faster both ways helps later. Over the last 20 of 200 more cycles the mean growth is 0.21 with that haste, and 0.097 without. No other step was followed so long."}}, "optB88-vdW": {"outcomes": {"50 °C": "self-limited growth, off the film's composition", "75 to 250 °C": "self-limited growth, off the film's composition, with solid C favoured", "275 °C": "self-limited growth, off the film's composition, with solid C favoured; a dose converts or removes nearly all of the main solid within reach, so the amounts may depend on that assumed depth", "300 °C": "self-limited growth; a dose converts or removes nearly all of the main solid within reach, so the amounts may depend on that assumed depth", "325 to 350 °C": "self-limited growth, with solid C favoured; a dose converts or removes nearly all of the main solid within reach, so the amounts may depend on that assumed depth", "375 to 475 °C": "self-limited growth, off the film's composition, with solid C favoured; a dose converts or removes nearly all of the main solid within reach, so the amounts may depend on that assumed depth", "500 to 650 °C": "unlimited growth, off the film's composition, with solid C favoured; a dose converts or removes nearly all of the main solid within reach, so the amounts may depend on that assumed depth"}, "°C": [100, 150, 200, 250, 300, 350, 400], "Ni in a cycle": [4.4, 4.6, 4.8, 4.4, 12, 15, 19], "Al in a cycle": [0, 0, 0.22, 1.1, 12, 18, 29], "Ni from the precursor alone": [-0.027, 0.02, 0.017, 0.076, 0.17, 0.64, 2.0]}, "RPBE": {"outcomes": {"50 °C": "self-limited growth, off the film's composition", "75 to 175 °C": "self-limited growth, off the film's composition, with solid C favoured", "200 to 225 °C": "self-limited growth, with solid C favoured", "250 to 300 °C": "self-limited growth, with solid C favoured; a dose converts or removes nearly all of the main solid within reach, so the amounts may depend on that assumed depth", "325 to 650 °C": "self-limited growth, off the film's composition, with solid C favoured; a dose converts or removes nearly all of the main solid within reach, so the amounts may depend on that assumed depth"}, "°C": [100, 150, 200, 250, 300, 350, 400], "Ni in a cycle": [1.3, 0.88, 2.6, 12, 18, 23, 22], "Al in a cycle": [0, 0.093, 1.8, 12, 22, 35, 34], "Ni from the precursor alone": [0.023, 0.02, 0, -0.018, 0.0079, 0, 0], "still_changing_in_the_last_cycle": "100 °C"}, "rev-vdW-DF2, if every adsorbate crowds every other": {"50 °C": "no growth of NiAl, with solid AlCl3 favoured", "75 °C": "no growth of NiAl, with solid NiCl2 favoured", "100 to 225 °C": "no growth of NiAl", "250 to 300 °C": "unlimited growth, off the film's composition, with solid NiCl2 favoured", "350 °C": "unlimited growth", "375 °C": "unlimited growth, off the film's composition; a dose converts or removes nearly all of the main solid within reach, so the amounts may depend on that assumed depth", "400 °C": "unlimited growth, off the film's composition, with solid C favoured; a dose converts or removes nearly all of the main solid within reach, so the amounts may depend on that assumed depth", "425 to 450 °C": "unlimited growth, off the film's composition", "475 to 650 °C": "unlimited growth, off the film's composition, with solid C favoured; a dose converts or removes nearly all of the main solid within reach, so the amounts may depend on that assumed depth"}, "rev-vdW-DF2, if a metal atom can join or leave the film with one halogen, as at a kink": {"50 °C": "self-limited growth, off the film's composition", "75 to 250 °C": "self-limited growth, off the film's composition, with solid C favoured", "275 to 300 °C": "self-limited growth; a dose converts or removes nearly all of the main solid within reach, so the amounts may depend on that assumed depth", "325 to 350 °C": "unlimited growth, with solid C favoured; a dose converts or removes nearly all of the main solid within reach, so the amounts may depend on that assumed depth", "375 to 650 °C": "unlimited growth, off the film's composition, with solid C favoured; a dose converts or removes nearly all of the main solid within reach, so the amounts may depend on that assumed depth"}}, "one_simulated_cycle": {"about": "Cycle 12 of rev-vdW-DF2's simulation at 300 °C, on each nm². Only the largest amounts are given.", "doses": [{"dose": "NiCl2", "gases_given_off_less_taken_up": {"NiCl2(g)": -11, "C2H4(g)": 4.3, "AlCl3(g)": 3.1, "Al(CH3)Cl2(g)": 1.8, "[NiCl2]2(g)": -0.95, "Cl2(g)": 0.077, "HCl(g)": 0.064}, "left_after_its_purge": {"Ni*": 12, "Cl*": 8.1, "AlCl3*": 3.4, "C*": 0.73, "NiCl2*": 0.076}, "change_in_solids": {"NiAl(s)": -7.5, "Ni(s)": 3.5, "Ni3Al(s)": 2.0}}, {"dose": "Al(CH3)2Cl", "gases_given_off_less_taken_up": {"Al(CH3)2Cl(g)": -91000, "Al(CH3)Cl2(g)": 46000, "Al(CH3)3(g)": 46000, "[Al(CH3)2Cl]2(g)": -880, "CH3(g)": 52, "H2(g)": 6.5, "AlCl3(g)": 1.4}, "left_after_its_purge": {"CH2*": 6.8, "Al(CH3)Cl2*": 2.5, "C*": 2.4, "Ni*": 1.8, "AlCl3*": 0.43, "Al(CH3)*": 0.066}, "change_in_solids": {"NiAl(s)": 20, "Ni(s)": -3.5, "Ni3Al(s)": -2.0, "Ni3Al4(s)": 0.023}}, {"dose": "H2", "gases_given_off_less_taken_up": {"H2(g)": -1.9, "CH4(g)": 0.46, "Al(CH3)2Cl(g)": 0.1, "HCl(g)": 0.037, "Al(CH3)Cl2(g)": 0.024, "CH3(g)": 0.012, "C2H4(g)": 0.0068}, "left_after_its_purge": {"CH2*": 8.6, "Al(CH3)Cl2*": 1.7, "Ni*": 1.6, "AlCl3*": 0.88, "C*": 0.72, "Al*": 0.054}, "change_in_solids": {"NiAl(s)": 0.19}}]}, "simulated_window_up_to_400_°C": {"rev-vdW-DF2": "300 °C", "r²SCAN+rVV10": "275 to 300 °C", "optB88-vdW": "300 °C", "RPBE": "none", "agreement": "The functionals disagree on whether there is one.", "rev-vdW-DF2, if every adsorbate crowds every other": "325 °C", "rev-vdW-DF2, if the steps whose tops weren't found have no barrier": "300 °C", "rev-vdW-DF2, if a metal atom can join or leave the film with one halogen, as at a kink": "275 to 300 °C", "caveat": "Within rev-vdW-DF2's window, a long dose of the precursor by itself favours solid NiCl2. So it would condense at this pressure.", "solids_within_a_cycle": "At 300 °C rev-vdW-DF2 favours solid NiCl2 after NiCl2, by 0.06 eV an atom; and C after Al(CH3)2Cl, by 1.59 eV an atom; and C after H2, by 0.80 eV an atom. The model keeps such atoms on top, for another dose to remove, so a real film may be less pure, or that solid.", "self-limited growth, without the window's other conditions": {"rev-vdW-DF2": "50 to 375 °C", "r²SCAN+rVV10": "75 to 325 °C", "optB88-vdW": "50 to 400 °C", "RPBE": "50 to 400 °C"}}}